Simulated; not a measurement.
{"property": "capture of carriers at a defect's level", "host": "wurtzite AlN", "formula": "AlN", "space_group": "P6_3mc", "defect": "Ca on a site of Al next to Ti on a site of Al", "symbol": "Ca_Al–Ti_Al", "level": "(0/-1)", "series": ["Capture at the levels of Ca_Al–Ti_Al in wurtzite AlN", "Capture at the (0/-1) level of Ca_Al in wurtzite AlN, alone and with a neighbouring defect", "Capture at the (0/-1) level of Ti_Al in wurtzite AlN, alone and with a neighbouring defect"], "method": "Every value is calculated by DFT, and not measured, in our plane-wave PAW DFT code. Each is under its method's name: the screened hybrid HSE06; DD-r²SCAN, which is r²SCAN with a share of 1/ε∞ = 0.236 of unscreened exact exchange; the middle-range hybrid HISS; or plain r²SCAN, whose gap is too narrow. The cell has 160 sites, on r²SCAN's lattice, with one mean-value k-point and smooth cutoffs centred on 480 eV (HSE06 and HISS) and 510 eV (DD-r²SCAN and r²SCAN). Each charge's start came from a search of many sites, shapes and spins in r²SCAN and HSE06, on an earlier build. HSE06 relaxed those starts. To find two states that a downhill path joins, one charge's structure is then given the other charge and relaxed. Each method relaxed both states at those spins, and followed each along the line through the minima, with closed shells kept unpolarised. Lower electronic states were searched for at both minima's structures, and not at the other points. The points take a looser SCF tolerance than the default, which moved a test's energy by under 0.2 meV. Where the carrier leaves its orbital on the defect, the difference of the two curves is extended as a straight line. Levels have Kumagai and Oba's correction (Phys. Rev. B 89, 195205), and count from that method's own band edges. The ions beyond the cell are added, as a second vibration that a point charge displaces, to the relaxation energies, Huang–Rhys factors, light, barriers and cross-sections. Cross-sections follow Alkauskas, Yan and Van de Walle (Phys. Rev. B 90, 075202), on each method's anharmonic curves. All take HSE06's electron–phonon coupling with the bands within 26 meV of the edge, uncorrected for the cell's charge, and a point charge's Sommerfeld factor at HSE06's harmonic mean mass. That analysis is by our own code. There is no spin–orbit coupling, dispersion term, vibrational entropy or narrowing of the gap by vibrations.", "lab_check": {"result": "This kind missed most of the marks that were set before it was compared with measurements. Only its levels passed. The figures are HSE06's, mostly for Si, Ge and GaN, and no gate oxide or silicon nitride was checked.", "levels": "Passed in HSE06 and DD-r²SCAN, and missed in the other two. 55 of 57 were found, and missed by 0.13 eV on average (10% of the gap), and by up to 0.67. DD-r²SCAN's missed by 0.13, HISS's by 0.18 and r²SCAN's by 0.28. Differences within a host missed by 0.14 eV, which is 90% of their mean size, though those over 0.2 eV had the right sign in 93% of pairs. The only three in oxides (Ga₂O₃ and ZnO) were all about 0.4 eV too shallow (34 to 71% of their depth). HSE06's gaps of GaN and AlN are 8% too narrow, and the other hybrids' 5 to 16% too wide. Oxides' gaps may be further off.", "relaxation_energies": "Missed. 20 were too large by 0.17 eV on average (53% of the measured mean), as an offset and not a factor, and the other hybrids' were larger still. In GaN about 0.07 eV of that comes from how the measured ones are defined. Changes within a host were good to 28%, and those over 0.1 eV had the right sign in 96% of pairs. Ten phonon energies were 37% too low, largely as they leave out the ions beyond the cell.", "light": "Missed. All 16 energies were too low, by 0.45 eV on average (17%; DD-r²SCAN's missed by 12% and HISS's by 11%) and by up to 1.3 in ZnO, though changes over 0.2 eV within a host all had the right sign. Ten widths in GaN were within 11% on average, but their order was unreliable.", "cross_sections": "Missed badly. 30 of 44 got a value. The 16 that release under three times their relaxation energy were off by a median factor of 10, and by up to 10⁵. The other 14 were off by a median factor of about 6,000, and by up to 10¹⁰ or more, nearly all too low, as were all 7 at attractive centres.", "barriers": "Missed. The cross-sections' own had a value for only 11, which missed by 0.02 eV on average, or as much as their size. Of the 16 classical barriers on the curves, 8 were under 0.1 eV, and the rest were 0.12 to 2.3 eV. So a high barrier or a small cross-section here doesn't show that the real capture is slow."}, "known_error": "A random sample, of 69 levels of 25 defects, was repeated in HSE06 in a cell about twice as large, at one k-point. In gaps over 2 eV the levels moved by 0.3% of the gap on average, the relaxation energies by 1.5% of their mean and the barriers by 5% of theirs. In narrower gaps those were 1.3%, 7% and 27%, the last mostly in a few cases. Cross-sections typically moved under twofold, but at worst by over 10⁵ (in Ge). By the later, fuller set of those repeats, about one in nine distances between the minima, and one in seven Huang–Rhys factors, moved by 10% or more. Searching 26 crossings in all coordinates changed their barriers by about 20% of their mean, and lowered 5 by over 0.1 eV. In a small cell, VASP's HSE06 repeated 172 sums of the two relaxation energies to 0.3% of their mean in the wider gaps, and to 0.5% in the narrower. In one more it ended in another electronic state, and was 55% higher. A barrier that rests on an extended curve is rough. Searching 61 defects again, with three times the random moves, found a lower state at 7 of their 183 stable charges (4%).", "definitions": "Q is the mass-weighted distance along the straight line from the higher charge's minimum (x = 0) to the lower's (x = 1). A charge's relaxation energy is its energy at the other's structure above its own minimum. Its phonon energy is from the cell's curvature along Q about that minimum, and its Huang–Rhys factor counts the phonons in its relaxation. A barrier on the curves is the least classical energy at which the two states meet, with the carrier at its band's edge. Tunnelling or a crossing off the line can make a real activation energy far lower, and a repulsive centre's field adds to it. Marcus's is (released − λ)²/4λ, for the mean relaxation energy λ, where the two are within twofold. A capture is inverted if it releases more than the final charge's relaxation energy. Light's energies are vertical ones, between the level and that band's edge. They're given where they lie in the gap and both charges keep the carrier on the defect, and don't show that it glows. A width is at half height, for a Gaussian. It takes one vibration along the line for all those in the cell, and so is narrower than they would give wherever soft and stiff ones both take part. A cross-section is for direct capture by many phonons alone, into one final structure, and is the coefficient over √(3kT/m), with the density-of-states mass. It leaves out capture through excited or hydrogen-like states, other vibrations, Auger capture and light, so a real one can be far larger. The carrier is taken to be in its band, though many oxides trap holes by themselves. A host's atom between the sites, with an empty site beside it, has sometimes just swung aside by about 1 Å, with its bonds whole. A small v is a vacancy.", "notes_with_values_in_HSE06_unless_they_name_another_method": ["Some of these results are doubtful; see the notes after them."], "band_gap_eV": {"HSE06": 5.59, "DD-r²SCAN": 6.65, "HISS": 6.62, "r²SCAN": 4.91}, "level_above_valence_band_eV": {"HSE06": 4.21, "DD-r²SCAN": 4.6, "HISS": 4.36, "r²SCAN": 3.88}, "distance_between_the_minima_u½Å": {"HSE06": 1.04, "DD-r²SCAN": 1.04, "HISS": 1.03, "r²SCAN": 1.06}, "longest_move_of_an_atom_Å": {"HSE06": 0.1, "DD-r²SCAN": 0.11, "HISS": 0.11, "r²SCAN": 0.1}, "part_of_each_relaxation_energy_from_ions_beyond_the_cell_eV": 0.2, "states": [{"charge": 0, "net_spin_μB": 0, "structure_in_HSE06": "One Ca lies on a 4-fold site of Al, with 4 N at 2.18 to 2.23 Å. One Ti lies on a 4-fold site of Al, with 4 N at 1.84 to 1.95 Å. Those two atoms are 3.16 Å apart.", "relaxation_energy_eV": {"HSE06": 0.85, "DD-r²SCAN": 0.9, "HISS": 0.95, "r²SCAN": 0.78}, "phonon_energy_meV": {"HSE06": 73, "DD-r²SCAN": 76, "HISS": 80, "r²SCAN": 68}, "Huang_Rhys_factor": {"HSE06": 11.0, "DD-r²SCAN": 11.0, "HISS": 11.0, "r²SCAN": 10.0}}, {"charge": -1, "net_spin_μB": 1, "structure_in_HSE06": "One Ca lies on a 4-fold site of Al, with 4 N at 2.19 to 2.25 Å. One Ti lies on a 4-fold site of Al, with 4 N at 1.95 to 2.04 Å. Those two atoms are 3.12 Å apart.", "relaxation_energy_eV": {"HSE06": 0.84, "DD-r²SCAN": 0.9, "HISS": 0.95, "r²SCAN": 0.77}, "phonon_energy_meV": {"HSE06": 69, "DD-r²SCAN": 72, "HISS": 75, "r²SCAN": 64}, "Huang_Rhys_factor": {"HSE06": 11.0, "DD-r²SCAN": 12.0, "HISS": 12.0, "r²SCAN": 11.0}}], "electron_capture": {"reaction": "Ca_Al–Ti_Al(0) + e⁻ → Ca_Al–Ti_Al(-1)", "centre": "neutral", "energy_released_eV": {"HSE06": 1.38, "DD-r²SCAN": 2.05, "HISS": 2.25, "r²SCAN": 1.03}, "barrier_rests_on_an_extended_curve_in": "DD-r²SCAN and HISS", "barrier_on_the_curves_eV": {"HSE06": 0.09, "r²SCAN": 0.02}, "Marcus's_barrier_eV": {"HSE06": 0.08, "DD-r²SCAN": 0.37, "HISS": 0.44, "r²SCAN": 0.02}, "emitted_light_eV": {"HSE06": 0.54, "DD-r²SCAN": 1.15, "HISS": 1.3, "r²SCAN": 0.26}, "its_width_at_0_K_eV": {"DD-r²SCAN": 0.64, "HISS": 0.67}, "absorbed_light_that_frees_the_carrier_eV": {"HSE06": 2.23, "DD-r²SCAN": 2.94, "HISS": 3.21, "r²SCAN": 1.81}, "doubts_on_the_cross_section": "With the coupling at Ca_Al–Ti_Al(0) instead, HSE06 gives 2.6e-17 cm².", "direct_multiphonon_cross_section_at_300_K_cm²": {"HSE06": 2.2e-18, "DD-r²SCAN": 2.9e-20, "HISS": 1.1e-20, "r²SCAN": 7e-18}, "its_range_among_the_hybrids_in_decades": 2.3, "in_HSE06": {"coupling_eV_per_u½Å": 0.0027, "coupling_taken_at": "Ca_Al–Ti_Al(-1)", "Sommerfeld_factor_at_300_K": 1.0, "coefficient_at_300_K_cm³_per_s": 4.6e-11, "cross_section_cm²": {"150 K": 2.8e-18, "450 K": 2.1e-18}, "its_activation_energy_near_300_K_eV": -0.01}}, "hole_capture": {"reaction": "Ca_Al–Ti_Al(-1) + h⁺ → Ca_Al–Ti_Al(0)", "centre": "attractive", "energy_released_eV": {"HSE06": 4.21, "DD-r²SCAN": 4.6, "HISS": 4.36, "r²SCAN": 3.88}, "barrier_on_the_curves_eV": {"HSE06": "over 2.5", "DD-r²SCAN": "over 2.5", "HISS": "over 2.5", "r²SCAN": "over 2.5"}, "Marcus's_barrier_eV": {"HSE06": "over 2.5", "DD-r²SCAN": "over 2.5", "HISS": "over 2.5", "r²SCAN": "over 2.5"}, "emitted_light_eV": {"HSE06": 3.36, "DD-r²SCAN": 3.7, "HISS": 3.41, "r²SCAN": 3.1}, "its_width_at_0_K_eV": {"HSE06": 0.61, "DD-r²SCAN": 0.63, "HISS": 0.65, "r²SCAN": 0.57}, "absorbed_light_that_frees_the_carrier_eV": {"HSE06": 5.06, "DD-r²SCAN": 5.5, "HISS": 5.32, "r²SCAN": 4.64}, "doubts_on_the_cross_section": "In HSE06 the capture releases over three times its relaxation energy, where one vibration gives far too little, and other routes usually take over. An attractive centre often captures much faster through its hydrogen-like states.", "direct_multiphonon_cross_section_at_300_K_cm²": {"HSE06": "under 1e-24", "DD-r²SCAN": "under 1e-24", "HISS": "under 1e-24", "r²SCAN": "under 1e-24"}, "in_HSE06": {"coupling_eV_per_u½Å": 0.0063, "coupling_taken_at": "Ca_Al–Ti_Al(0)", "Sommerfeld_factor_at_300_K": 16.0}}, "agreement_between_methods": {"the_level_lies": {"in the gap's upper half": "HSE06, DD-r²SCAN, HISS and r²SCAN"}, "the_lower_barrier_on_the_curves_is": {"the electron's": "HSE06, DD-r²SCAN, HISS and r²SCAN"}, "the_electron's_capture_is": {"inverted": "HSE06, DD-r²SCAN, HISS and r²SCAN"}, "the_hole's_capture_is": {"inverted": "HSE06, DD-r²SCAN, HISS and r²SCAN"}, "range_of_λ_among_the_hybrids_as_percent_of_its_mean": 12}, "atoms_in_HSE06": {"orbital_that_takes_the_carrier": "By Löwdin's projections at x = 0.5 and one k-point, which can make like atoms differ, it has 79% on Ti1 (mostly d), and 1% on the half of the atoms that is furthest from the defect.", "bonds_and_near_distances_that_change_most_Å_from_0_to_-1": ["N1–Ti1 1.837 → 1.948", "N4–Ti1 1.952 → 2.040", "N3–Ti1 1.917 → 1.995", "N2–Ti1 1.915 → 1.991", "Al1–N4 1.947 → 1.891", "Al2–N1 1.876 → 1.820"], "columns": "atom | place at x = 0, in Å from the defect's middle | move to x = 1, in Å | moments at x = 0 and 1, in μB | Bader charges likewise", "nearest_atoms": ["Ca1 | 0.80 0.47 1.28 | -0.03 -0.01 -0.05 | 0.00 0.02 | 1.44 1.43", "Ti1 | -0.80 -0.47 -1.28 | 0.01 0.00 -0.02 | 0.00 0.80 | 2.09 1.82", "N1 | -1.02 -0.59 0.54 | -0.04 -0.02 0.08 | 0.00 0.02 | -2.04 -2.18", "N2 | -2.37 0.49 -1.82 | -0.06 0.07 0.00 | 0.00 0.02 | -2.23 -2.32", "N3 | -0.75 -2.31 -1.82 | 0.03 -0.09 0.00 | 0.00 0.02 | -2.23 -2.33", "N4 | 0.84 0.49 -1.72 | 0.08 0.05 -0.05 | 0.00 0.02 | -2.25 -2.34", "N5 | 2.60 -0.58 0.62 | 0.00 -0.01 -0.01 | 0.00 0.00 | -2.39 -2.40", "N6 | 0.81 2.55 0.62 | 0.00 0.01 -0.01 | 0.00 0.00 | -2.39 -2.40", "N7 | 0.81 0.46 3.50 | 0.00 0.00 -0.03 | 0.00 0.00 | -2.40 -2.41", "Al1 | 0.83 0.48 -3.67 | 0.02 0.01 0.01 | 0.00 0.01 | 2.48 2.48", "Al2 | -0.79 -2.30 1.29 | -0.01 0.01 0.01 | 0.00 0.01 | 2.48 2.48"]}, "curves_in_HSE06": {"columns": "x | Q in u½Å | the cell's energy in eV above its own minimum, of Ca_Al–Ti_Al(0) | of Ca_Al–Ti_Al(-1). Brackets mark a point that the curve leaves out, as one charge's electrons are changing their state there or before it, and a dash one that wasn't obtained.", "points": ["-1.81 | -1.88 | 2.616 | –", "-1.35 | -1.41 | 1.414 | –", "-0.91 | -0.94 | 0.613 | (2.357)", "-0.45 | -0.47 | 0.149 | 1.386", "0.00 | 0.00 | 0.000 | 0.645", "0.25 | 0.26 | 0.043 | 0.359", "0.50 | 0.52 | 0.168 | 0.158", "0.75 | 0.78 | 0.372 | 0.039", "1.00 | 1.04 | 0.650 | 0.000", "1.47 | 1.53 | 1.363 | 0.135", "2.00 | 2.08 | 2.432 | 0.590", "2.56 | 2.66 | 3.826 | 1.389", "3.15 | 3.28 | 5.604 | 2.588"]}, "host_crystal": {"primitive_cell_Å": ["3.1071 0.0000 0.0000", "-1.5536 2.6908 0.0000", "0.0000 0.0000 4.9789"], "supercell_matrix": [[-4, 0, 0], [1, -2, 2], [2, 5, 0]], "nearest_image_Å": 12.4, "means_over_directions_in_r²SCAN": {"optical_permittivity": 4.24, "static_permittivity": 8.23, "mean_longitudinal_optical_phonon_meV": 113}, "masses_of_one_band_and_valley_in_HSE06": {"electron": {"density_of_states": 0.3, "harmonic_mean": 0.3}, "hole": {"density_of_states": 1.6, "harmonic_mean": 0.64}}}, "notes_on_the_results": {"notes_with_values_in_HSE06_unless_they_name_another_method": ["This Ca_Al–Ti_Al(-1) lies 0.02 eV above the lowest that was found at that charge. The level between the two charges' lowest states is at 4.19 eV from the valence band's edge.", "When the lowest Ca_Al–Ti_Al(-1) was given a hole, it relaxed to a state 0.11 eV above the lowest Ca_Al–Ti_Al(0)."]}, "run_times": ["HSE06 relaxation and search for lower electronic states in our DFT code, 4 runs (160 atoms): 19 to 30 s each on one H100.", "HSE06 in our DFT code: both charges' relaxations, the points of both curves, and the searches for lower electronic states (160 atoms): 140 s on one H100.", "HSE06 relaxation of the perfect supercell, and band edges in the primitive cell, in our DFT code (160 atoms): 16 s on one H200.", "HSE06 electron–phonon couplings with the band edges in our DFT code (160 atoms): 99 s on one H100.", "DD-r²SCAN in our DFT code: both charges' relaxations, the points of both curves, and the searches for lower electronic states (160 atoms): 196 s on one H100.", "DD-r²SCAN relaxation of the perfect supercell, and band edges in the primitive cell, in our DFT code (160 atoms): 17 s on one H200.", "HISS in our DFT code: both charges' relaxations, the points of both curves, and the searches for lower electronic states (160 atoms): 206 s on one H100.", "HISS relaxation of the perfect supercell, and band edges in the primitive cell, in our DFT code (160 atoms): 34 s on one H200.", "r²SCAN in our DFT code: both charges' relaxations, the points of both curves, and the searches for lower electronic states (160 atoms): 507 s on 32 vCPUs (Intel Xeon 6975P-C).", "r²SCAN relaxation of the perfect supercell, and band edges in the primitive cell, in our DFT code (160 atoms): 12 s on one H200."]}